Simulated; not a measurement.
{"material": "amorphous Ga₂O₃ on InP", "family": "amorphous insulators on silicon, germanium and other cubic channels", "design": {"channel": "InP", "host": "Ga", "guest": null, "share": 0.4, "nitrogen": 0}, "what": "band alignment of amorphous Ga₂O₃ and InP(001), as the mean of 10 stacks", "method": "A stack is periodic, with two abrupt interfaces on InP(001), and has no native oxide, interlayer, hydrogen or fixed charge. Both of the channel's faces end in In. The insulator has just enough extra anions to take the electrons of the faces' cut bonds. The insulator was melted and quenched between the faces by the learned potential PET-MAD, with every mass set to 25 u, under restraints that keep the channel whole, its back bonds free of anions, the anions apart and the film unpolarised. Then r²SCAN relaxed it for up to about eight steps at one k-point, with the channel's inner planes held, and lined up the two sides by the potentials at their atoms. The insulator's edges are medians over 6 cells of the glass alone, which PET-MAD quenched and r²SCAN relaxed. They are from PBE0 with 1/ε∞ of exact exchange, in one snapshot of PET-MAD's zero-point and 300 K vibrations. The channel's edges are HSE06's at r²SCAN's lattice, with the valence edge raised as spin–orbit coupling raises r²SCAN's. The code is our DFT code, but for the channel's lattice and spin–orbit shift and the glass's ε∞, which are VASP's. The optical permittivity is from r²SCAN in VASP.", "check_against_measurements": {"summary": "This method failed its check, against internal photoemission from one group on 12 channels and photoemission from seven groups on silicon. Between channels, a change in the insulator's conduction edge over the channel's valence edge was 0.68 eV off (root mean square), where 0.5 was allowed and predicting no change gives 0.70. A change of insulator was 0.69 eV off for electrons, against 0.64, and 0.87 for holes, against 0.92. Without silica, both were about twice as far off as predicting no change. Against internal photoemission, the conduction edges of insulators other than silica lay 0.5 eV too low on silicon, on average, and 0.5 eV too high on germanium. Barriers for holes were 0.7 eV too high on average, and Al₂O₃'s and HfO₂'s on silicon 0.9 to 2.3 eV too high. Nine of the alloy channels weren't compared, SiGe among them. The channel's gap, which the barrier for electrons subtracts, is unchecked, as are the density, the permittivity and the bonds.", "properties": {}}, "caveats": ["The potential feels no long-range field, and it sets where the ions near the interface end up, and so the interface's dipole. Melting eight pairs again in r²SCAN moved their mean barriers by up to 0.7 eV, and the standard errors leave that out.", "A stack has a gap if r²SCAN gives it over 0.3 eV at its one k-point. The others are averaged in, and the mean is unsound if they are the majority.", "By our own rule, a cell is partly crystallised if its cations' strongest Bragg peak is over half a perfect crystal's. Glassy ones have 0.15 to 0.4 of it, and some lie between.", "The hybrid's gaps of these glasses can miss those of real films by about 2 eV either way. Silica's is 9.9 eV against a measured 8.9 (Afanas'ev and Stesmans, 2000)."], "percent_of_stacks_with_a_gap": 100.0, "channel_gap_ev": 1.329, "values": {"electron_barrier_ev": 0.389, "hole_barrier_ev": 2.968, "insulator_gap_ev": 4.686, "density_g_cm3": 4.987, "optical_permittivity": 3.396}, "standard_errors_of_sampling": {"electron_barrier_ev": 0.111, "hole_barrier_ev": 0.095, "insulator_gap_ev": 0.081, "density_g_cm3": 0.094, "optical_permittivity": 0.054}, "standard_deviation_between_stacks_ev": 0.291, "with_the_glass_edges_from": {"r2scan": {"electron_barrier_ev": -0.369, "hole_barrier_ev": 1.612}, "hse06": {"electron_barrier_ev": -0.018, "hole_barrier_ev": 2.417}, "dielectric_dependent_pbe0_at_rest": {"electron_barrier_ev": 0.46, "hole_barrier_ev": 3.121}}, "partly_crystallised_but_counted_with_the_rest": {"stacks": "0 of 10", "cells_of_the_glass": "0 of 6"}, "definitions": "The barrier for holes is the channel's valence edge less the insulator's, and that for electrons is the insulator's conduction edge less the channel's. By our own rule, the glass's valence edge passes over one filled level for every 20 anions, which in oxides usually puts it 0.2 to 0.7 eV under the highest, and with nitrogen can put it further. Its conduction edge passes over up to as many empty levels that are spread over fewer than ten atoms.", "run_times": ["r²SCAN and HSE06 on the channel's crystal in our DFT code (8 atoms): 28 s on 16 vCPUs (AMD EPYC).", "melt, quench and vibrations of the glass with PET-MAD, 6 runs (125 atoms): 2,142 to 2,286 s each on 4 vCPUs (AMD EPYC).", "r²SCAN relaxation of the glass in our DFT code, 6 runs (125 atoms): 135 to 645 s each on 16 vCPUs (AMD EPYC, Intel Xeon).", "levels of the glass in our DFT code, once with HSE06 and twice with dielectric-dependent PBE0, 6 runs (125 atoms): 434 to 827 s each on 16 vCPUs (AMD EPYC).", "melt and quench of the insulator on the channel with PET-MAD, 10 runs (270 atoms): 1,239 to 1,712 s each on 16 vCPUs (AMD EPYC).", "r²SCAN relaxation of the stack in our DFT code, 10 runs (270 atoms): 209 to 577 s each on 16 vCPUs (AMD EPYC, Intel Xeon)."]}